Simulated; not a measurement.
{"formula": "YbTe", "space_group": "Fm-3m", "property": "the elastic constants, and the bulk, shear and Young's moduli, in a hybrid", "method": {"name": "small strains in a hybrid, starting from the crystal as relaxed in PBE0", "program": "dft", "run_in": "PBE0", "as_run": ["The DFT code strained the relaxed crystal in PBE0. Its stresses aren't corrected for its coarse k-mesh, since r²SCAN may not hold this insulator's state."], "in_general": "The crystal is strained slightly along each independent direction, in the hybrid that relaxed it and its own magnetic order. Each cell's atoms are relaxed on a coarse k-mesh, and r²SCAN's change of stress on a fine one corrects for that, except in a magnetic or correlated insulator, or where a strain nearly closes r²SCAN's gap. The moduli are Hill's means at 0 K. The DFT code relaxes the crystal and each strained cell's atoms, and gives the stresses. Our own scripts combine them and fit the constants."}, "notes": ["The DFT code strained the relaxed crystal in PBE0. Its stresses aren't corrected for its coarse k-mesh, since r²SCAN may not hold this insulator's state."], "values": {"bulk_modulus_in_GPa": 38, "shear_modulus_in_GPa": 27, "Young's_modulus_in_GPa": 65}, "structure": {"cell": {"a": 6.4}, "sites": [["Yb", "4a", 0, 0, 0], ["Te", "4b", 0.5, 0.5, 0.5]], "relaxed_in": "PBE0", "starting_structure": "a measured one from the Crystallography Open Database"}, "notes_on_the_results": {"notes": ["Elastic constants in GPa (atoms relaxed under strains of about 1%): C₁₁ = 93.1, C₁₂ = 11.2, C₄₄ = 19.9.", "A polycrystal, by Hill's mean: bulk modulus 38.5 GPa, shear modulus 26.7 GPa, Young's modulus 65.0 GPa, Poisson's ratio 0.22."]}, "run_times": {"this_calculation": ["PBE0 relaxation in a fixed cell for the elastic constants, 3 runs (2 atoms, 9×9×9 k-mesh, 1 step): 25 to 92 s each on 16 vCPUs, summing to 3.0 min."]}}